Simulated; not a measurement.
{"formula": "Sc6Pd5Bi", "space_group": "Immm", "property": "relaxed structure and formation energy", "method": {"name": "r²SCAN", "program": "dft", "known_error": "On alloys and other crystals with few anions or none in our tests, it missed measured formation enthalpies by 0.05 eV per atom and volumes by 1.5% on average. Its competing phases and elements may have used any of our builds. Put on one zero, their energies agreed within 0.13 meV per atom in nine of ten, but about one magnetic run in fifty ended in another state."}, "notes": ["A learned potential took the relaxation's first steps, and DFT finished it. No distortion of lower symmetry was looked for, except any that an order of spins or orbitals brings, so the crystal may be unstable against one.", "The values with spin–orbit coupling rest on a further run, with no atom moved. All the others leave it out.", "The hull is built from a list of measured and predicted phases of these elements, in the same method. Most of those were relaxed by a learned potential and then loosely by DFT, which in a few left the potential's cell as it was.", "In our tests the cohesive energies of 22 transition metals missed by 0.4 eV per atom on average, and a compound carries its elements' errors in proportion.", "Without spin–orbit coupling, which lowers free atoms of Tl, Pb, Bi and Po, the cohesive energy is too high.", "The states at the Fermi level are averaged over about 0.1 eV.", "A label such as Sc1 counts that element's sites, in the structure's order.", "The formation energy is relative to hcp Sc (ferromagnetic in r²SCAN, unlike the real metal; the moments lower that metal by about 40 meV per Sc atom), fcc Pd (ferromagnetic in r²SCAN, unlike the real metal; the moments lower that metal by about 10 meV per Pd atom) and rhombohedral Bi.", "Our list of phases has no other structure of this formula, so none was compared."], "structure": {"cell": {"a": 4.732, "b": 6.757, "c": 14.27}, "sites": [["Sc", "4g", 0, 0.2309, 0], ["Sc", "8l", 0, 0.2594, 0.3257], ["Pd", "2b", 0, 0.5, 0.5], ["Pd", "4i", 0, 0, 0.1632], ["Pd", "4j", 0.5, 0, 0.3314], ["Bi", "2c", 0.5, 0.5, 0]], "relaxed_in": "r²SCAN", "before_relaxation": {"source": "a calculated one from the Alexandria database", "space_group": "Immm", "cell": {"a": 4.775, "b": 6.762, "c": 14.323}, "sites": [["Sc", "4g", 0, 0.2308, 0], ["Sc", "8l", 0, 0.2594, 0.3258], ["Pd", "2b", 0, 0.5, 0.5], ["Pd", "4i", 0, 0, 0.1652], ["Pd", "4j", 0.5, 0, 0.3344], ["Bi", "2c", 0.5, 0.5, 0]]}}, "values": {"formation_energy_eV_per_atom": -0.823, "energy_above_hull_meV_per_atom": 76, "cohesive_energy_eV_per_atom": 4.74, "band_gap_eV": 0.0, "states_at_fermi_level_per_eV_per_atom": 0.51, "unenhanced_sommerfeld_coefficient_mJ_per_K2_per_mol_of_atoms": 1.2, "density_g_per_cm3": 7.36, "volume_Å3_per_atom": 19.01, "magnetic_order": "none", "formation_energy_with_spin_orbit_eV_per_atom": -0.813, "band_gap_with_spin_orbit_eV": 0.0, "states_at_fermi_level_with_spin_orbit_per_eV_per_atom": 0.52, "dimensions_of_bonding": 3, "is_polar": false, "nearest_neighbours_Å": {"Sc–Pd": 2.77, "Sc–Bi": 2.98}, "neighbours": {"Sc1": "6 Pd (2 at 2.80, 2 at 2.83 and 2 at 3.02 Å), 2 Bi at 2.98 Å and 6 Sc (1 at 3.12, 4 at 3.43 and 1 at 3.64 Å)", "Sc2": "7 Pd at 2.77 to 2.97 Å, 1 Bi at 3.04 Å and 6 Sc at 3.21 to 3.51 Å", "Pd1": "8 Sc (4 at 2.83 and 4 at 2.97 Å), 4 Pd at 3.32 Å and 2 Bi at 3.38 Å", "Pd2": "8 Sc (2 at 2.80, 4 at 2.87 and 2 at 2.91 Å) and 6 Pd (2 at 3.32, 2 at 3.37 and 2 at 3.38 Å)", "Pd3": "8 Sc (2 at 2.77, 4 at 2.95 and 2 at 3.02 Å), 4 Pd (2 at 3.37 and 2 at 3.38 Å) and 2 Bi at 3.37 Å", "Bi": "8 Sc (4 at 2.98 and 4 at 3.04 Å) and 6 Pd (4 at 3.37 and 2 at 3.38 Å)"}, "lowest_mixture_of_other_formulas": [{"formula": "ScPd", "space_group": "Pm-3m", "share_of_atoms": 0.833, "formation_energy_eV_per_atom": -0.908, "structure_is_from": "the Materials Project"}, {"formula": "ScBi", "space_group": "P6_3/mmc", "share_of_atoms": 0.167, "formation_energy_eV_per_atom": -0.85, "structure_is_from": "our own calculations"}], "energy_above_that_mixture_meV_per_atom": 76}, "notes_on_the_results": {"notes": ["No lower state came from starting with parallel or opposed spins."]}, "run_times": {"relaxation_and_ground_state": ["The learned potential PET-MAD, first guess at the structure, which DFT may not use (12 atoms): 16 s on 4 vCPUs (Intel Xeon).", "r²SCAN single point, 8 runs (12 atoms): from 23 s (48 k-points, spin-polarised) to 83 s (144 k-points, spin-polarised, light settings) on 4 vCPUs (Intel Xeon), summing to 6.1 min.", "r²SCAN single point, 3 runs: from 9 s (12 atoms, 144 k-points, spin-polarised, light settings) to 24 s (24 atoms, 72 k-points, spin-polarised, light settings) on 16 vCPUs, summing to 51 s.", "r²SCAN relaxation, 2 runs (12 atoms, 5 steps): 12 s (200 k-points) and 28 s (432 k-points) on 16 vCPUs (Intel Xeon).", "r²SCAN single point with band energies (12 atoms, 192 k-points, bands at 175 k-points): 8 s on 16 vCPUs (AMD EPYC).", "r²SCAN single point with density of states (12 atoms, 72 k-points, 576-point k-mesh for the density of states): 8 s on 16 vCPUs (AMD EPYC).", "r²SCAN+SOC single point with density of states (12 atoms, 72 k-points, 576-point k-mesh for the density of states): 25 s on 16 vCPUs (AMD EPYC).", "Together these used 61 vCPU-minutes."]}}